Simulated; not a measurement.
{"title": "Ligand's swap with surface hydrogen, on Ge(100)-(2×1), with one H on each dimer atom: SiH₃(NiPr₂) swaps NiPr₂ for the hydrogen of Ge–H", "sort": "ligand's swap with surface hydrogen", "process": "Steps of this sort occur in area-selective deposition. These molecules and this surface are one of many combinations that were calculated for comparison, and need not be a working process.", "equation": "Ge–H* + SiH₃(NiPr₂) → Ge–NiPr₂* + SiH₄", "notation": "A star marks what is bound to the surface. NiPr₂ is diisopropylamido.", "surface": "Ge(100)-(2×1), with one H on each dimer atom", "molecules": ["SiH₃(NiPr₂), (diisopropylamino)silane (DIPAS)"], "series": [{"series": "on several surfaces: SiH₃(NiPr₂) swaps NiPr₂ for the hydrogen of X–H", "what_changes": "the surface", "here": "Ge(100)-(2×1), with one H on each dimer atom"}], "method": {"slab": "The slab was cut from the bulk crystal, with 7 atomic layers and an H-capped back. The lowest 2 layers and their H are held. The cell has r²SCAN+rVV10's own lattice constants. For this record DFT relaxed all but the 32 held atoms of the slab's 80 (Ge₅₆H₂₄), in a periodic cell of 11.31 by 11.31 Å at 90° (1.28 nm²) that is 27.5 Å high.", "dft": "Plane-wave PAW DFT in our DFT code, with a cutoff of 510 eV (around which the plane waves fade out), a 2×2 mesh of k-points shifted from Γ by 0.5 and 0.5 of a step, Gaussian smearing of 0.01 eV and a dipole correction. Each gas is one molecule in a box, at the same cutoff. Structures were converged on r²SCAN+rVV10's own forces, to 0.03 eV/Å unless a doubt says otherwise, by our optimiser, in which a learned potential only chooses the next point. Each energy is then a single point with a search for lower electronic states, magnetic ones included. The values in HSE06-D3(BJ), rev-vdW-DF2, RPBE and ωB97M-V are such single points on r²SCAN+rVV10's structures, and not those methods' own minima or saddles. RPBE has no dispersion term, so can put a state that dispersion binds, as it does a large adsorbed molecule, far too high.", "search": "Paths were searched with the potential PET-MAD (PET-MAD-S 1.6, learned from r²SCAN without spin), with D3(BJ) added. From 1 choice of reacting atoms it relaxed 189 poses with the bonds half made, tried to climb from 1 of them to saddles, and drove the bonds from 52 other starts, and found 2 paths, repeats included. A second learned potential made 64 further searches for saddles and relaxed 200 poses of the adsorbed gas. 2 of the lowest paths were then tried in DFT. The record gives one that runs downhill from the gas if there is one, and otherwise the lowest, preferring those without side reactions. Each saddle has a negative curvature in DFT, and was followed down on both sides. A lower path, or another reaction altogether, may exist. Any barrier between the gas and the path's start wasn't searched for in DFT.", "zero_point_terms": "They are harmonic, from the vibrations of 15 atoms at and around the reacting bonds, with all the others held. Each is for r²SCAN+rVV10's own states, and needn't suit a method whose value is between others. None is given for a value whose free molecule isn't wholly among those atoms.", "warnings": "The optimiser's points go through the program's interface for dynamics, which can warn of a trajectory's energy whenever the search jumps to an unrelated structure. A real change of electronic state at a given structure shows against its single point, and is then listed as a doubt."}, "known_errors": ["This sort of step hasn't been checked against measurements. Where 17 of our saddles' energies from the gas were set against experiments, mostly for small molecules on silicon and metals, r²SCAN+rVV10 was off by 0.38 eV on average (70% of their mean size), and too low in 16. On the same structures the error was 0.30 eV (55%) in rev-vdW-DF2, 0.28 eV (51%) in RPBE.", "In 97 random steps of this kind, searched with one potential, a second search with twice the tries found a path more than 0.1 eV lower, or one with no barrier, in 16, where barriers averaged 0.9 eV. Three slower ones hadn't ended, and neither search can find a mechanism that wasn't among its routes.", "On our structures, mostly of non-metals, VASP's single points repeated 133 of r²SCAN+rVV10's barriers to 0.008 eV on average (1% of their mean size), and 159 reaction energies to 0.012 eV (1%). A finer k-mesh moved such values by under 0.01 eV on average (under 1%), and by 0.17 eV at most.", "Energies are electronic ones, extrapolated to no smearing, with no zero-point, thermal or entropy terms and no spin–orbit coupling. They hold for this slab and coverage, and the slab's size wasn't varied for this case."], "reacting_bonds": {"site_and_mechanism": "at a GeH bonded to three Ge", "bonds_to_form": ["Ge50–N88", "Si81–H74"], "bonds_to_break": ["Ge50–H74"], "bonds_free_to_break_or_stay": ["Si81–N88"]}, "outcome": "One saddle was found on the path.", "values": [{"quantity": "barrier", "definition": "The energy of the saddle less that of the adsorbed complex. The path itself starts 0.10 eV above the latter, and no barrier between those two was calculated.", "eV": {"r²SCAN+rVV10": 1.7, "HSE06-D3(BJ)": 1.7, "rev-vdW-DF2": 1.64, "RPBE": 2.38, "ωB97M-V": 1.82}, "agreement": "The slab's 4 methods with dispersion span 0.18 eV, or 11% of r²SCAN+rVV10's value.", "zero_point_term_to_add_eV": {"r²SCAN+rVV10": -0.02}}, {"quantity": "saddle's energy from the gas", "definition": "The energy of the saddle less that of the reactants apart. It's negative where the saddle lies below the gas's level.", "eV": {"r²SCAN+rVV10": 1.23, "HSE06-D3(BJ)": 1.09, "rev-vdW-DF2": 1.2, "RPBE": 2.82, "ωB97M-V": 1.23}, "agreement": "The slab's 4 methods with dispersion agree on the sign, and span 0.14 eV, or 11% of r²SCAN+rVV10's value. RPBE, without dispersion, has the same sign as r²SCAN+rVV10."}, {"quantity": "reverse barrier", "definition": "The energy of the saddle less that of the path's end.", "eV": {"r²SCAN+rVV10": 0.98, "HSE06-D3(BJ)": 1.03, "rev-vdW-DF2": 0.98, "RPBE": 1.4, "ωB97M-V": 1.09}, "agreement": "The slab's 4 methods with dispersion span 0.11 eV, or 11% of r²SCAN+rVV10's value.", "zero_point_term_to_add_eV": {"r²SCAN+rVV10": 0.03}}, {"quantity": "largest rise", "definition": "Each method's own largest rise from one state to a later one, between the reactants and the products, among the states that it calculated. In r²SCAN+rVV10 it's from the adsorbed complex to the saddle.", "eV": {"r²SCAN+rVV10": 1.7, "HSE06-D3(BJ)": 1.7, "rev-vdW-DF2": 1.64, "RPBE": 2.82, "ωB97M-V": 1.82}, "agreement": "The slab's 4 methods with dispersion span 0.18 eV, or 11% of r²SCAN+rVV10's value.", "zero_point_term_to_add_eV": {"r²SCAN+rVV10": -0.02}}, {"quantity": "adsorption energy", "definition": "The energy of the adsorbed complex less that of the reactants apart. It's negative where the gas binds, before it reacts. Only places near the reacting sites were searched.", "eV": {"r²SCAN+rVV10": -0.48, "HSE06-D3(BJ)": -0.61, "rev-vdW-DF2": -0.44, "RPBE": 0.44, "ωB97M-V": -0.59}, "agreement": "The slab's 4 methods with dispersion agree on the sign, and span 0.17 eV, or 35% of r²SCAN+rVV10's value. RPBE, without dispersion, has the opposite sign to r²SCAN+rVV10."}, {"quantity": "reaction energy", "definition": "The energy of the products apart less that of the reactants apart. It's negative where the step releases energy. The surface after was relaxed from this path's end, and may not be in its lowest form.", "eV": {"r²SCAN+rVV10": 0.5, "HSE06-D3(BJ)": 0.43, "rev-vdW-DF2": 0.46, "RPBE": 1.2, "ωB97M-V": 0.47}, "agreement": "The slab's 4 methods with dispersion agree on the sign, and span 0.07 eV, or 14% of r²SCAN+rVV10's value. RPBE, without dispersion, has the same sign as r²SCAN+rVV10."}, {"quantity": "reaction energy to the lowest product found", "definition": "The same equation's energy, to the lowest product of a separate search over sites and conformers, which a learned potential proposed and DFT relaxed. No path to that product was calculated. This case's series take this value. Its route or site, before it relaxed: at a GeH bonded to three Ge. In it Ge50 is bonded to N88, Ge42, Ge47 and Ge53; N88 is bonded to C89, C86 and Ge50.", "eV": {"r²SCAN+rVV10": 0.12, "HSE06-D3(BJ)": 0.02, "rev-vdW-DF2": 0.09, "RPBE": 0.86, "ωB97M-V": 0.07}, "agreement": "The slab's 4 methods with dispersion agree on the sign, and span 0.10 eV, or 83% of r²SCAN+rVV10's value. RPBE, without dispersion, has the same sign as r²SCAN+rVV10."}, {"quantity": "reaction energy before anything leaves", "definition": "The energy of the path's end less that of the reactants apart.", "eV": {"r²SCAN+rVV10": 0.25, "HSE06-D3(BJ)": 0.06, "rev-vdW-DF2": 0.22, "RPBE": 1.42, "ωB97M-V": 0.13}, "agreement": "The slab's 4 methods with dispersion agree on the sign, and span 0.19 eV, or 76% of r²SCAN+rVV10's value. RPBE, without dispersion, has the same sign as r²SCAN+rVV10."}, {"quantity": "desorption energy of what leaves", "definition": "The energy of the products apart less that of the path's end. It includes the surface's relaxation afterwards, and no barrier to it was searched for.", "eV": {"r²SCAN+rVV10": 0.25, "HSE06-D3(BJ)": 0.37, "rev-vdW-DF2": 0.24, "RPBE": -0.22, "ωB97M-V": 0.34}, "agreement": "The slab's 4 methods with dispersion agree on the sign, and span 0.13 eV, or 52% of r²SCAN+rVV10's value. RPBE, without dispersion, has the opposite sign to r²SCAN+rVV10.", "zero_point_term_to_add_eV": {"r²SCAN+rVV10": -0.04}}], "rate_constants": {"about": "log₁₀ of rates in s⁻¹ over one saddle at one site, by harmonic transition-state theory. Each takes its method's energies, and r²SCAN+rVV10's quantum vibrations of the atoms that the zero-point terms cover, with those under 50 cm⁻¹ raised to that. The spread is that of the methods with dispersion. It isn't the whole error, since tunnelling, other paths, anharmonic motion and the other atoms' entropy are left out. None is given where a barrier is too low for the theory, or from a molecule that the method binds by under 3kT. They haven't been checked against measurements, and aren't rates of growth or etching.", "tables": [{"of": "From the adsorbed complex over the saddle. The molecule can desorb instead, so this doesn't rank gases by how readily they react.", "rates": [{"celsius": 100, "log10_per_second": {"r²SCAN+rVV10": -10.6, "HSE06-D3(BJ)": -10.6, "rev-vdW-DF2": -9.8, "RPBE": null, "ωB97M-V": -12.2}, "spread_in_decades": 2.4}, {"celsius": 200, "log10_per_second": {"r²SCAN+rVV10": -5.8, "HSE06-D3(BJ)": -5.9, "rev-vdW-DF2": -5.2, "RPBE": null, "ωB97M-V": -7.1}, "spread_in_decades": 1.9}, {"celsius": 300, "log10_per_second": {"r²SCAN+rVV10": -2.7, "HSE06-D3(BJ)": -2.7, "rev-vdW-DF2": -2.2, "RPBE": null, "ωB97M-V": -3.7}, "spread_in_decades": 1.5}, {"celsius": 400, "log10_per_second": {"r²SCAN+rVV10": -0.5, "HSE06-D3(BJ)": -0.6, "rev-vdW-DF2": -0.1, "RPBE": null, "ωB97M-V": -1.4}, "spread_in_decades": 1.3}]}, {"of": "Backwards from the path's end over the saddle. The molecule can desorb instead, so this doesn't rank gases by how readily they react.", "rates": [{"celsius": 100, "log10_per_second": {"r²SCAN+rVV10": -2.6, "HSE06-D3(BJ)": -3.3, "rev-vdW-DF2": -2.7, "RPBE": null, "ωB97M-V": -4.2}, "spread_in_decades": 1.6}, {"celsius": 200, "log10_per_second": {"r²SCAN+rVV10": 0.1, "HSE06-D3(BJ)": -0.4, "rev-vdW-DF2": 0.0, "RPBE": null, "ωB97M-V": -1.1}, "spread_in_decades": 1.2}, {"celsius": 300, "log10_per_second": {"r²SCAN+rVV10": 1.9, "HSE06-D3(BJ)": 1.4, "rev-vdW-DF2": 1.8, "RPBE": null, "ωB97M-V": 0.9}, "spread_in_decades": 1.0}, {"celsius": 400, "log10_per_second": {"r²SCAN+rVV10": 3.1, "HSE06-D3(BJ)": 2.7, "rev-vdW-DF2": 3.1, "RPBE": null, "ωB97M-V": 2.3}, "spread_in_decades": 0.8}]}]}, "states": {"about": "All of these are r²SCAN+rVV10's, unless a key names another method. An atom's number is its place in the cell, and a bonded neighbour is any atom within about 1.3 times the sum of the covalent radii, which at a saddle can be a mere contact. Energies count from the surface before the step, with any arriving gas far away. An imaginary wavenumber is from DFT's curvature along a direction that the optimiser's model gave, so its size is a lower limit. Stiff vibrations are the harmonic ones above 1300 cm⁻¹, of the atoms around the reacting bonds alone. Bader's charges are left out where their basins were doubtful, and on a slab with covalent bonds between like atoms, where their signs can mislead. Löwdin's are on another scale, and are too positive by the electrons that their orbitals miss, as their mean shows. A slab's gap and edges are those of the whole thin slab at its k-points, surface states and underside included, so they aren't the material's own. Those points omit Γ, so they can overstate even the slab's gap, and serve only to compare states. Where a molecule has no bound empty level, its LUMO is a state of its box. The dipole is the whole cell's, and is positive where its positive end is on top.", "in_order": [{"state": "the surface before the step", "is": "a minimum", "lengths_Å": {"Ge50–H74": 1.54}, "stiff_vibrations_per_cm": [2048, 2056], "bonded_neighbours_Å": {"Ge50": "H74 1.54, Ge42 2.45, Ge47 2.45, Ge53 2.50", "H74": "Ge50 1.54"}, "loewdin_charges_e": {"Ge50": 0.1, "H74": -0.02, "mean of all atoms": 0.03}, "gap_eV": {"r²SCAN+rVV10": 1.39, "HSE06-D3(BJ)": 1.79}, "band_edges_from_the_vacuum_eV": {"r²SCAN+rVV10": {"highest_filled": -4.93, "lowest_empty": -3.54}, "HSE06-D3(BJ)": {"highest_filled": -5.11, "lowest_empty": -3.32}}, "dipole_e_Å": -0.01}, {"state": "the arriving gas", "is": "a molecule of SiC₆H₁₇N", "lengths_Å": {"Si81–N88": 1.72}, "stiff_vibrations_per_cm": [1373, 1407, 2146, 2210, 2216, 3000, 3028], "bonded_neighbours_Å": {"Si81": "H83 1.48, H84 1.48, H82 1.49, N88 1.72", "N88": "C86 1.47, C89 1.47, Si81 1.72"}, "loewdin_charges_e": {"Si81": 0.83, "N88": -0.51, "mean of all atoms": 0.03}, "homo_lumo_gap_eV": {"r²SCAN+rVV10": 4.97, "HSE06-D3(BJ)": 5.33}}, {"state": "the adsorbed complex", "is": "a minimum off the path, the lowest that was found with the gas whole, which may lie at another site", "energy_eV": -0.48, "lengths_Å": {"Si81–N88": 1.72, "Si81–H74": 2.76, "N88–H74": 2.51}, "bonded_neighbours_Å": {"H74": "Ge50 1.53", "Si81": "H82 1.49, H84 1.49, H83 1.49, N88 1.72", "N88": "C86 1.47, C89 1.47, Si81 1.72"}, "loewdin_charges_e": {"H74": -0.02, "Si81": 0.81, "N88": -0.5, "mean of all atoms": 0.03}, "gap_eV": {"r²SCAN+rVV10": 1.39, "HSE06-D3(BJ)": 1.79}, "dipole_e_Å": 0.07}, {"state": "the path's start", "is": "a minimum", "energy_eV": -0.37, "lengths_Å": {"Ge50–N88": 3.89, "Si81–H74": 2.87, "Ge50–H74": 1.54, "Si81–N88": 1.72}}, {"state": "the saddle", "is": "a saddle", "energy_eV": 1.23, "lengths_Å": {"Ge50–N88": 2.09, "Si81–H74": 1.63, "Ge50–H74": 2.23, "Si81–N88": 1.96}, "angles_deg": {"H74–Ge50–N88": 63, "Si81–N88–Ge50": 97, "Ge50–H74–Si81": 102, "N88–Si81–H74": 77}, "imaginary_wavenumber_per_cm": 146, "bonded_neighbours_Å": {"Ge50": "N88 2.09, Ge47 2.50, Ge53 2.52, Ge42 2.54", "H74": "Si81 1.63", "Si81": "H83 1.50, H84 1.51, H82 1.52, H74 1.63, N88 1.96", "N88": "C89 1.50, C86 1.51, Si81 1.96, Ge50 2.09"}, "loewdin_charges_e": {"Ge50": 0.31, "H74": -0.22, "Si81": 0.63, "N88": -0.36, "mean of all atoms": 0.03}, "gap_eV": {"r²SCAN+rVV10": 1.42, "HSE06-D3(BJ)": 1.81}, "dipole_e_Å": 0.18}, {"state": "the path's end", "is": "a minimum", "energy_eV": 0.25, "lengths_Å": {"Ge50–N88": 1.88, "Si81–H74": 1.48, "Ge50–H74": 6.9, "Si81–N88": 5.8}, "bonded_neighbours_Å": {"Ge50": "N88 1.88, Ge42 2.47, Ge47 2.48, Ge53 2.54", "H74": "Si81 1.48", "Si81": "H83 1.48, H74 1.48, H82 1.48, H84 1.48", "N88": "C89 1.47, C86 1.48, Ge50 1.88"}, "loewdin_charges_e": {"Ge50": 0.38, "H74": -0.07, "Si81": 0.52, "N88": -0.42, "mean of all atoms": 0.03}, "gap_eV": {"r²SCAN+rVV10": 1.35, "HSE06-D3(BJ)": 1.76}, "dipole_e_Å": 0.2}, {"state": "the surface after the step", "is": "a minimum", "lengths_Å": {"Ge50–N88": 1.88}, "stiff_vibrations_per_cm": [1306, 1326, 1412, 2049, 2917, 2962], "bonded_neighbours_Å": {"Ge50": "N88 1.88, Ge42 2.47, Ge47 2.48, Ge53 2.54", "N88": "C89 1.47, C86 1.48, Ge50 1.88"}, "loewdin_charges_e": {"Ge50": 0.38, "N88": -0.42, "mean of all atoms": 0.03}, "gap_eV": {"r²SCAN+rVV10": 1.35, "HSE06-D3(BJ)": 1.76}, "band_edges_from_the_vacuum_eV": {"r²SCAN+rVV10": {"highest_filled": -4.57, "lowest_empty": -3.22}, "HSE06-D3(BJ)": {"highest_filled": -4.79, "lowest_empty": -3.03}}, "dipole_e_Å": 0.22}, {"state": "the leaving gas", "is": "a molecule of SiH₄", "lengths_Å": {"Si81–H74": 1.48}, "stiff_vibrations_per_cm": [2238, 2243, 2244, 2244], "bonded_neighbours_Å": {"H74": "Si81 1.48", "Si81": "H84 1.48, H82 1.48, H83 1.48, H74 1.48"}, "loewdin_charges_e": {"H74": -0.08, "Si81": 0.56, "mean of all atoms": 0.05}, "homo_lumo_gap_eV": {"r²SCAN+rVV10": 8.81, "HSE06-D3(BJ)": 9.02}}]}, "structures": {"about": "Positions in Å of the reacting groups and the atoms that hold them, with the vacuum along +z. The slab is periodic in its plane, so two bonded atoms may be printed a cell apart. The minima and saddles are r²SCAN+rVV10's.", "the path's start": "Ge42 7.16 6.99 14.01; Ge47 9.98 9.81 14.00; Ge50 9.04 7.95 15.26; Ge53 10.80 6.18 15.24; H74 8.67 8.30 16.71; Si81 8.06 10.12 18.84; H82 7.17 10.90 19.75; H83 7.86 10.67 17.48; H84 9.46 10.34 19.25; C85 8.82 6.12 19.01; C86 8.90 7.57 19.46; C87 9.03 7.66 20.99; N88 7.81 8.41 18.92; C89 6.50 7.80 18.68; C90 5.70 7.54 19.96; C91 5.68 8.63 17.71; H92 7.98 5.59 19.47; H93 8.73 6.04 17.93; H94 9.73 5.60 19.31; H95 9.83 7.98 19.04; H96 8.16 7.23 21.48; H97 9.12 8.70 21.31; H98 9.92 7.12 21.33; H99 6.67 6.83 18.19; H100 5.54 8.48 20.50; H101 6.21 6.85 20.62; H102 4.73 7.11 19.71; H103 6.23 8.82 16.78; H104 4.76 8.10 17.46; H105 5.39 9.60 18.14", "the saddle": "Ge42 7.21 6.99 14.13; Ge47 9.96 9.82 14.09; Ge50 9.16 7.91 15.49; Ge53 10.90 6.10 15.24; H74 10.50 9.06 16.86; Si81 9.43 9.81 17.83; H82 8.39 10.08 18.91; H83 9.00 10.78 16.78; H84 10.59 10.32 18.65; C85 8.81 5.64 18.04; C86 9.34 7.05 18.25; C87 9.54 7.36 19.74; N88 8.56 8.09 17.48; C89 7.07 7.99 17.61; C90 6.51 7.88 19.03; C91 6.42 9.17 16.92; H92 7.86 5.47 18.55; H93 8.65 5.43 16.98; H94 9.53 4.92 18.42; H95 10.34 7.10 17.81; H96 8.63 7.26 20.33; H97 9.95 8.36 19.90; H98 10.27 6.64 20.12; H99 6.78 7.07 17.09; H100 6.83 8.72 19.65; H101 6.76 6.95 19.53; H102 5.42 7.92 18.96; H103 6.83 9.36 15.92; H104 5.35 8.99 16.80; H105 6.55 10.07 17.51", "the path's end": "Ge42 7.18 6.98 14.01; Ge47 9.96 9.79 14.05; Ge50 9.00 7.93 15.38; Ge53 10.81 6.15 15.25; H74 12.25 13.16 18.50; Si81 11.00 13.72 17.94; H82 10.67 15.00 18.62; H83 9.89 12.76 18.15; H84 11.18 13.97 16.49; C85 9.80 6.88 18.83; C86 9.91 8.16 18.00; C87 10.39 9.35 18.85; N88 8.72 8.43 17.17; C89 7.40 8.31 17.81; C90 7.29 9.19 19.06; C91 6.31 8.74 16.84; H92 9.08 7.00 19.64; H93 9.49 6.04 18.22; H94 10.76 6.64 19.28; H95 10.73 7.99 17.28; H96 9.86 9.43 19.80; H97 10.26 10.28 18.30; H98 11.45 9.22 19.08; H99 7.21 7.27 18.11; H100 7.52 10.23 18.82; H101 7.94 8.86 19.86; H102 6.26 9.14 19.43; H103 6.09 7.99 16.09; H104 5.37 8.93 17.38; H105 6.60 9.67 16.34"}, "run_times": ["search for the step's paths with the learned potential PET-MAD and D3(BJ) (105 atoms): 8,506 s on 16 vCPUs (AMD EPYC).", "first guesses at the step's saddles with the learned potential PET-MAD and D3(BJ) (105 atoms): 365 s on 16 vCPUs (AMD EPYC).", "searches for saddles and their ends with a learned potential, and not DFT (105 atoms): 309 s on one shared H100.", "relaxations with a learned potential, and not DFT, 2 runs (100 to 105 atoms): 10 to 13 s each on one shared H100.", "checks of the proposed structures with the learned potential PET-MAD and D3(BJ), 2 runs (105 atoms): 26 to 58 s each on 8 vCPUs (AMD EPYC, Intel Xeon).", "r²SCAN+rVV10 relaxation in our DFT code, with the learned potential PET-MAD choosing the steps, 10 runs (80 to 105 atoms): 43 to 225 s each on 16 vCPUs (AMD EPYC, Intel Xeon).", "r²SCAN+rVV10 single point in our DFT code, with a search for lower electronic states, 13 runs (80 to 105 atoms): 118 to 485 s each on 16 vCPUs (AMD EPYC, Intel Xeon, Intel Xeon 6975P-C).", "r²SCAN+rVV10 relaxation of a molecule in our DFT code, with the learned potential PET-MAD choosing the steps, 2 runs (5 to 25 atoms): 21 to 37 s each on 8 vCPUs (AMD EPYC, Intel Xeon).", "r²SCAN+rVV10 single point of a molecule in our DFT code, with a search for lower electronic states, 2 runs (5 to 25 atoms): 24 to 50 s each on 8 vCPUs (AMD EPYC).", "r²SCAN+rVV10 search for saddles and their ends in our DFT code, with the learned potential PET-MAD choosing the steps (105 atoms): 1,300 s on 16 vCPUs (AMD EPYC).", "search for the lowest product with the learned potential PET-MAD and D3(BJ) (105 atoms): 438 s on 16 vCPUs (AMD EPYC).", "rev-vdW-DF2 single point in our DFT code, with a search for lower electronic states, 2 runs (80 to 100 atoms): 61 to 275 s each on 16 vCPUs (AMD EPYC, Intel Xeon).", "RPBE single point in our DFT code, with a search for lower electronic states, 2 runs (80 to 100 atoms): 61 to 137 s each on 16 vCPUs (AMD EPYC, Intel Xeon).", "HSE06-D3(BJ) single point in our DFT code, with a search for lower electronic states (100 atoms): 23 s on one H100.", "ωB97M-V single point in our DFT code, with a search for lower electronic states (100 atoms): 61 s on one H100.", "rev-vdW-DF2 single point of a molecule in our DFT code, with a search for lower electronic states, 2 runs (5 to 25 atoms): 16 to 27 s each on 8 vCPUs (AMD EPYC).", "RPBE single point of a molecule in our DFT code, with a search for lower electronic states, 2 runs (5 to 25 atoms): 10 to 16 s each on 8 vCPUs (AMD EPYC).", "HSE06-D3(BJ) single point of a molecule in our DFT code, with a search for lower electronic states (25 atoms): 13 s on one H200.", "ωB97M-V single point of a molecule in our DFT code, with a search for lower electronic states (25 atoms): 14 s on one H200.", "HSE06-D3(BJ) single point of a molecule in our DFT code, with a search for lower electronic states (5 atoms): 18 s on 8 vCPUs (AMD EPYC).", "ωB97M-V single point of a molecule in our DFT code, with a search for lower electronic states (5 atoms): 53 s on 8 vCPUs (AMD EPYC).", "HSE06-D3(BJ) single point in our DFT code, with a search for lower electronic states (80 atoms): 19 s on one H200.", "ωB97M-V single point in our DFT code, with a search for lower electronic states (80 atoms): 48 s on one H200.", "rev-vdW-DF2 single points on 4 structures in our DFT code, with a search for lower electronic states (105 atoms): 514 s on 16 vCPUs (AMD EPYC).", "RPBE single points on 4 structures in our DFT code, with a search for lower electronic states (105 atoms): 369 s on 16 vCPUs (AMD EPYC).", "HSE06-D3(BJ) single points on 4 structures in our DFT code, with a search for lower electronic states (105 atoms): 97 s on one H100.", "ωB97M-V single points on 4 structures in our DFT code, with a search for lower electronic states (105 atoms): 244 s on one H100.", "r²SCAN+rVV10 force constants by finite differences in our DFT code, 5 runs (80 to 105 atoms): 410 to 2,910 s each on 16 vCPUs (AMD EPYC, Intel Xeon).", "r²SCAN+rVV10 force constants by finite differences in our DFT code, 2 runs (5 to 25 atoms): 80 to 372 s each on 8 vCPUs (AMD EPYC)."]}